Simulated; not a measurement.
{"formula": "NdPmO2Se", "space_group": "P3m1", "property": "band gap", "method": {"name": "HSE06, without phonons or spin–orbit coupling", "program": "our DFT code", "known_error": "In our tests on six semiconductors with 4f electrons in the core, HSE06's gap was narrower than the measured one, mostly an edge of absorption, by 0.35 eV on average and by up to 0.6."}, "notes": ["Real 4f levels can lie within the gap, and absorb light below it.", "The remaining notes are on the crystal's structure and ground state.", "Nd and Pm are calculated as trivalent, with their 4f electrons held in the core, so those moments and levels are left out. Their PAW files are pslibrary's, regenerated with an added f projector that was set by agreement with VASP."], "values": {"band_gap_eV": 3.13, "gap_type": "indirect", "valence_top_at": "A", "conduction_bottom_at": "K", "least_direct_gap_eV": 3.6, "least_direct_gap_at": "Γ"}, "structure": {"cell": {"a": 3.987, "c": 7.015}, "sites": [["Nd", "1a", 0, 0, 0], ["Pm", "1b", "1/3", "2/3", 0.4225], ["O", "1a", 0, 0, 0.3386], ["O", "1b", "1/3", "2/3", 0.0877], ["Se", "1c", "2/3", "1/3", 0.7098]], "relaxed_in": "r²SCAN", "starting_structure": "a calculated one from the Open Quantum Materials Database"}, "ground_state": {"method": "r²SCAN", "program": "our DFT code", "energy_above_hull_meV_per_atom": 1, "band_gap_eV": 2.51, "magnetic_order_without_4f_moments": "none"}, "run_times": {"this_property": ["Our DFT code, HSE06 single point (5 atoms, 144 k-points): 14 s on 16 vCPUs (Intel Xeon)."]}}